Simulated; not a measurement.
{"formula": "SrMo6Te6", "space_group": "P-6", "property": "optical response and colour of a metal", "method": {"name": "r²SCAN+rVV10", "program": "dft", "known_error": "In our tests on 21 metals, its reflectance near 633 nm missed the measured one by 4 percentage points in the median, but by 19 to 28 in copper, TiN and AuAl₂, and in an earlier test by 38 in VN."}, "notes": ["The spectrum is that of independent particles, without local fields or spin–orbit coupling. The free electrons' damping isn't calculated, but taken as 0.1 eV. The transitions between bands are smeared by 0.1 eV, and their lifetimes, which would smooth peaks and dips, are left out.", "A reflectance is a flat surface's at normal incidence, and the colour is that of its mirror reflection in daylight. They and ε are means over polarisations. The film is free-standing and has that mean ε, and the sunlight is AM1.5G. The sphere is far smaller than the wavelength, and a value for a range is a mean over photon energy.", "The lowest plasmon is taken as the first energy at which ε₁ rises through zero with an ε₂ under 2, or under 5 if that zero is sharp. The strongest peak of energy loss can lie far higher."], "caution": "Some of these results are doubtful; see the notes after them.", "structure": {"cell": {"a": 9.264, "c": 4.586}, "sites": [["Sr", "1a", 0, 0, 0], ["Mo", "3j", 0.1929, 0.4871, 0], ["Mo", "3k", 0.1528, 0.629, 0.5], ["Te", "3j", 0.417, 0.3648, 0], ["Te", "3k", 0.0261, 0.283, 0.5]], "relaxed_in": "r²SCAN+rVV10", "starting_structure": "a calculated one, made by putting other elements into a structure from the Materials Project or the Crystallography Open Database and relaxing it with the learned potential PET-OMat"}, "values": {"unscreened_plasma_energy_of_free_electrons_eV": 1.63, "least_unscreened_plasma_energy_over_polarisations_eV": 0.27, "polarisation_of_plasmon_and_onset": "along c", "lowest_plasmon_eV": 0.65, "interband_onset_eV": 1.15, "width_of_clear_window_above_plasmon_eV": 0.5, "reflectance_percent": {"450 nm": 47, "550 nm": 42, "633 nm": 42, "650 nm": 42}, "permittivity_at_633_nm": {"ε1": 16, "ε2": 11}, "interband_ε2": {"0.5 eV": 0.08, "0.75 eV": 0.23, "1 eV": 1.7, "1.25 eV": 5.9, "1.5 eV": 7.7, "2 eV": 11, "3 eV": 16, "5 eV": 12}, "colour_CIELAB": {"L*": 71, "a*": 1, "b*": -4, "C*": 5}, "sunlight_absorbed_by_an_opaque_piece_percent": 58, "daylight_through_a_10_nm_film_percent": 29, "width_of_hyperbolic_range_eV": 0.29, "absorption_of_a_small_sphere_in_water_um2_per_um3": {"400 to 700 nm": 6.9, "700 to 1350 nm": 1.8}, "mean_interband_ε2_from_800_to_2500_nm": 3.1}, "ground_state": {"method": "r²SCAN+rVV10", "program": "dft", "energy_above_hull_meV_per_atom": 0, "magnetic_order": "none"}, "notes_on_the_results": {"notes": ["The free electrons' plasma energy is 1.63 eV (0.3 across c and 2.8 along c). The plasmon is given for light polarised along c, where the crystal conducts best. With the transitions between bands, the lowest plasmon lies at 0.65 eV, where that polarisation's ε₁ rises through zero and ε₂, with the free electrons' part, is 2.8. With such a loss a zero counts only if its width is under a fifth of its energy, and this one's width is 0.09 eV, which depends on the assumed damping. By axis, the lowest plasmons are: none under 8 eV across c and 0.65 eV along c.", "Up to 8 eV, the mean ε₂ of the transitions between bands has a local peak of 16 at 2.9 eV. For light polarised along c, the ε₂ of the transitions between bands first reaches 1 at 1.15 eV. It stays under 1 from the plasmon up to 1.15 eV, which is a clear window of 0.50 eV.", "At 633 nm, depending on the polarisation, it reflects 40% across c and 45% along c, a contrast of 5 points.", "Between 0.5 and 5 eV, a small sphere of it in water absorbs with its most prominent peak at 0.61 eV, where its cross-section for each volume is 6.0 μm² per μm³ and ε is −2.7 + 3.4i for the polarisation that absorbs most. By 5 eV that cross-section has risen further, to 43. The sphere's plasmon needs ε₁ near −3.5 and a small ε₂.", "From 0.3 eV, the lowest energy that is looked at, to 0.59 eV the crystal is hyperbolic: ε₁ is negative for one polarisation and positive for another, and in both larger in size than ε₂. The loss matters least at 0.38 eV, where ε is 15 + 0.15i across c and −34 + 14i along c. Its upper end is set by the negative ε₁, and just beyond it ε is −3.4 + 3.6i along c.", "Its free electrons move almost only along one direction. Such a metal often opens a gap by a Peierls distortion, which needs a larger cell or less symmetry than the relaxation allows.", "The remaining notes are on the crystal's structure and ground state.", "The ground state's bands, in r²SCAN+rVV10, touch or overlap only slightly, and that functional can close a real gap."]}, "run_times": {"this_property": ["r²SCAN+rVV10 single point with independent-particle optics (13 atoms, 128 k-points, 225 bands, k·p interpolation between the k-points): 3.4 min on 4 vCPUs (AMD EPYC)."]}}